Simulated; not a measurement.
{"property": "hyperfine couplings of a paramagnetic defect, as ESR and ENDOR would see them", "host": "crystalline InGaZnO₄, with Ga and Zn ordered in rows", "formula": "InGaZnO4", "defect": "a vacancy of In next to a vacancy of O", "symbol": "v_In–v_O", "charge": 0, "spin_S": "1/2", "lies_on": "site 2 of In's 2 kinds (6 O at a mean 2.19 Å in the crystal) and site 4 of O's 4 kinds (3 In and 1 Zn at a mean 2.12 Å in the crystal)", "method": "Every coupling is calculated by DFT, and not measured, in the plane-wave PAW program VASP 6.6.1 (a patched build), with the tensors as in Szász, Hornos, Marsman and Gali (Phys. Rev. B 88, 075202). Each is under its method's name: the screened hybrid HSE06; DD-PBE0, an unscreened hybrid with a share of 1/ε∞ = 0.247 of exact exchange (with ε∞ from r²SCAN in our DFT code); the meta-GGA r²SCAN; or the GGA PBEsol. With less exact exchange a trapped carrier tends to spread further. The cell has 168 sites, on r²SCAN's lattice from our DFT code, with the Γ point alone, a cutoff of 405 eV and the PAW files Ga_d_GW, In_d, O and Zn_GW. The starting structure and the spin came from an earlier search over sites, shapes and spins, in r²SCAN and HSE06 in our DFT code. HSE06 relaxed it at that spin, aiming at forces under 0.05 eV/Å. Each method was then made self-consistent at that one structure and spin, from HSE06's orbitals. The contact term includes VASP's perturbative term for the core's polarisation at O, which VASP finds with a GGA's potential in every method. It leaves out the frozen core's polarisation at Ga, In and Zn. The calculation is scalar-relativistic, with no spin–orbit coupling, and so has no g shift and no orbital term. It has no vibrations either. Nuclear spins, moments and abundances are from EasySpin's table, after Stone (IAEA INDC(NDS)-0658 and 0650). For Zn the quadrupole moment is from Stone's later table (INDC(NDS)-0833).", "lab_check": "For nuclei other than transition-metal guests' own, the method passed its check against 73 measured couplings of 45 centres: HSE06's median error in a coupling's size was 7%, with 65 within 30%. DD-PBE0's was 7%, r²SCAN's 10% and PBEsol's 19%. HSE06's median error in 16 measured quadrupole couplings' sizes was 8%, and 58 of 71 centres had the point group of their source's model. Signs weren't checked, and many of the measured values were read from abstracts or from others' tables. Another 8 measured centres have no finished calculation.", "known_error": "In tests in HSE06 on a few centres, the largest coupling of the atom with the most spin changed by up to 7% in a cell twice as large (5 centres, in SiC, AlN, Si₃N₄ and HfO₂), by up to 3% with a higher cutoff and finer grids (9 centres), and by under 1% when relaxed further (10). In the first two of those tests, weaker couplings changed by up to 11% and 6%. All of those were at the Γ point. For five more centres in smaller cells of InGaZnO₄, In₂O₃ and ZnO, three of them at a mean-value point, the higher cutoff and finer grids changed none by over 4%. In narrower gaps the spin reaches further, and the errors are larger: for Se⁺ in Si, in PBEsol, 512 sites on a mesh changed the nearest Si's coupling by about 20%, and a weaker one by over a factor of two. Each PAW file was tested on a few small radicals or free ions, against all-electron X2C in PySCF in the same functional, with the coupling's operator by our own code. Each isotope below has VASP's error in a for the worst test with s-like spin, and for the worst with pure p or d spin, whose a comes from polarisation alone, where there was such a test. Those errors are percentages of the all-electron HSE06 value, and a positive one lies on the side away from zero. With p or d spin, much of r²SCAN's and PBEsol's difference from HSE06 in a is this error in the core's treatment, so b and the atoms' spins compare the functionals more fairly. The field gradients weren't tested in that way. Quadrupole couplings of B, Zn, Ga, Ge and In may be somewhat off. Searching 61 defects again, with three times the random moves, found a lower state at 7 of their 183 stable charges (4%).", "definitions": "Couplings are for H = S·A·I, with the state's whole spin S, and include the sign of the isotope's magnetic moment. The isotropic part a is the contact term. The axial part b is half of the dipolar principal value of largest size, so an axial tensor has a + 2b along its axis and a − b across it. At g = 2, 28.0 MHz splits a line by 1 mT. Vzz is the electric field gradient's principal value of largest size, and η is |Vxx − Vyy|/|Vzz|. In the methods other than HSE06, b and Vzz are from the principal values whose axes lie nearest to HSE06's. An atom's spin is the net spin, in electrons, of all the space that is nearer to it than to any other atom, so a vacancy's is shared among its neighbours. The parts by angular momentum are those within its PAW sphere, which misses much of a diffuse orbital and can take in some of a neighbour's. Places are in Å from the defect's middle. They and the axes are in the Cartesian frame of the primitive cell below. A small v is a vacancy.", "structure_in_HSE06": {"in_words": "A 4-fold site of O is empty. A 6-fold site of In is empty. The two empty sites are 2.15 Å apart.", "atoms_as_element_x_y_z_spin": ["Zn 0.79 0.46 2.77 0.00", "In 0.79 2.53 -0.65 0.00", "O -2.61 -1.52 -1.65 0.93", "In 2.59 -0.58 -0.66 0.00", "O -0.77 1.61 -1.66 0.00", "O 1.01 -1.48 -1.67 0.00", "O -2.65 0.56 0.67 0.01", "O -0.84 -2.59 0.66 0.01", "O 2.40 1.39 -1.41 0.00", "O 2.48 -0.41 2.68 0.00", "O 0.89 2.36 2.68 0.00", "O -0.87 -0.51 2.70 0.00"]}, "spin_on_all_atoms_by_element": {"HSE06": {"Ga": 0.0, "In": -0.01, "O": 1.0, "Zn": 0.01}, "DD-PBE0": {"Ga": 0.0, "In": -0.01, "O": 1.0, "Zn": 0.01}, "r²SCAN": {"Ga": 0.0, "In": -0.01, "O": 0.99, "Zn": 0.03}, "PBEsol": {"Ga": 0.0, "In": -0.01, "O": 0.95, "Zn": 0.07}}, "isotopes": {"¹⁷O": {"I": "5/2", "γ/2π_MHz/T": -5.774, "Q_barn": -0.0256, "natural_abundance_percent": 0.038, "tests_on_radicals": {"with s-like spin": {"all_electron_a_in_HSE06_MHz": -275, "VASP's_error_percent": {"HSE06": 3, "r²SCAN": 15, "PBEsol": 6}}, "with pure p spin": {"all_electron_a_in_HSE06_MHz": -58.8, "VASP's_error_percent": {"HSE06": 5, "r²SCAN": 69, "PBEsol": 19}}, "VASP's_error_in_b_in_HSE06_percent": 2}}, "¹¹⁵In": {"I": "9/2", "γ/2π_MHz/T": 9.386, "Q_barn": 0.77, "natural_abundance_percent": 95.71, "tests_on_radicals": {"with s-like spin": {"all_electron_a_in_HSE06_MHz": 3007, "VASP's_error_percent": {"HSE06": -3, "r²SCAN": 0, "PBEsol": 1}}, "with pure p spin": {"all_electron_a_in_HSE06_MHz": -489, "VASP's_error_percent": {"HSE06": -3, "r²SCAN": 2, "PBEsol": -2}}, "VASP's_error_in_b_in_HSE06_percent": 0}}, "⁶⁷Zn": {"I": "5/2", "γ/2π_MHz/T": 2.669, "Q_barn": 0.122, "natural_abundance_percent": 4.1, "tests_on_radicals": {"with s-like spin": {"all_electron_a_in_HSE06_MHz": 577, "VASP's_error_percent": {"HSE06": -2, "r²SCAN": -1, "PBEsol": 0}}, "VASP's_error_in_b_in_HSE06_percent": 3}}, "⁶⁹Ga": {"I": "3/2", "γ/2π_MHz/T": 10.248, "Q_barn": 0.171, "natural_abundance_percent": 60.108, "tests_on_radicals": {"with s-like spin": {"all_electron_a_in_HSE06_MHz": 1783, "VASP's_error_percent": {"HSE06": -1, "r²SCAN": -3, "PBEsol": 0}}, "with pure p spin": {"all_electron_a_in_HSE06_MHz": -310, "VASP's_error_percent": {"HSE06": 22, "r²SCAN": 31, "PBEsol": 5}}, "VASP's_error_in_b_in_HSE06_percent": -2}}}, "about_the_shells": "No symmetry was imposed on the runs. The approximate point group has those of the crystal's operations that keep the nearby atoms within 0.07 Å (0.2 Å in a flexible network, if its bonds match), and the main spins and their couplings within 15%, in HSE06 or on a mesh if one was run. Spins and tensors are averaged over it, since the supercell and its k-point often have less symmetry than the defect. Where they split like nuclei by more than that, the group found is too low. A shell is the nuclei of one element that lie about as far from the defect's middle and whose principal values match within about 5% of the largest, by symmetry or by chance. Its values are their mean, and its place, neighbours and axis are those of one of them. Only the defect's own atoms, those with the most spin and the most strongly coupled are given, and none that lies nearly as close to the defect's image in the next cell. The values are for one frozen structure, whose spin can be gathered on fewer atoms than ESR finds. A real centre that hops or tunnels between like distortions shows their average, and one on another of the host's sites may differ.", "approximate_point_group": "Cs", "shells": [{"nucleus": "¹⁷O", "count": 1, "role": "the one with the most spin in HSE06", "place_Å": "-2.61 -1.52 -1.65", "neighbours": "1 Zn at 2.02 Å and 2 In at 2.22 Å", "spin_on_each_atom": {"HSE06": 0.926, "DD-PBE0": 0.927, "r²SCAN": 0.801, "PBEsol": 0.58}, "spin_in_its_sphere_in_HSE06": {"s": 0.013, "p": 0.724}, "isotropic_a_MHz": {"HSE06": -50.6, "DD-PBE0": -50.5, "r²SCAN": -94.2, "PBEsol": -20.9}, "core's_part_of_a_in_HSE06_MHz": 114, "axial_b_MHz": {"HSE06": -133, "DD-PBE0": -133, "r²SCAN": -117, "PBEsol": -83.0}, "principal_values_in_HSE06_MHz": [-316, 82.9, 81.7], "axis_of_b_in_HSE06": "0.80 0.46 0.38", "quadrupole_coupling_eQVzz/h_MHz": {"HSE06": -14.6, "DD-PBE0": -14.6, "r²SCAN": -12.3, "PBEsol": -8.26}, "η_in_HSE06": 0.02}, {"nucleus": "¹¹⁵In", "count": 2, "place_Å": "-2.45 -3.37 -0.44", "from_the_nearest_atom_with_the_most_spin_Å": 2.22, "neighbours": "6 O at 2.09 to 2.26 Å", "spin_on_each_atom": {"HSE06": -0.005, "DD-PBE0": -0.005, "r²SCAN": -0.006, "PBEsol": -0.004}, "spin_in_its_sphere_in_HSE06": {"s": -0.003, "p": -0.005}, "isotropic_a_MHz": {"HSE06": -79.5, "DD-PBE0": -78.0, "r²SCAN": -81.7, "PBEsol": -88.1}, "axial_b_MHz": {"HSE06": -2.16, "DD-PBE0": -2.14, "r²SCAN": -2.44, "PBEsol": -1.65}, "principal_values_in_HSE06_MHz": [-83.9, -77.9, -76.9], "axis_of_b_in_HSE06": "-0.02 0.78 -0.62", "quadrupole_coupling_eQVzz/h_MHz": {"HSE06": 155, "DD-PBE0": 155, "r²SCAN": 141, "PBEsol": 136}, "η_in_HSE06": 0.53}, {"nucleus": "⁶⁷Zn", "count": 1, "place_Å": "-2.43 -1.42 -3.66", "from_the_nearest_atom_with_the_most_spin_Å": 2.02, "neighbours": "5 O at 1.97 to 2.20 Å", "spin_on_each_atom": {"HSE06": 0.007, "DD-PBE0": 0.007, "r²SCAN": 0.025, "PBEsol": 0.048}, "spin_in_its_sphere_in_HSE06": {"s": -0.004, "p": -0.004, "d": 0.015}, "isotropic_a_MHz": {"HSE06": -17.5, "DD-PBE0": -17.4, "r²SCAN": -26.6, "PBEsol": -25.1}, "axial_b_MHz": {"HSE06": 1.99, "DD-PBE0": 2.0, "r²SCAN": 4.18, "PBEsol": 6.69}, "principal_values_in_HSE06_MHz": [-19.8, -19.3, -13.6], "axis_of_b_in_HSE06": "-0.47 -0.27 0.84", "quadrupole_coupling_eQVzz/h_MHz": {"HSE06": -6.17, "DD-PBE0": -6.16, "r²SCAN": -8.9, "PBEsol": -10.6}, "η_in_HSE06": 0.56}, {"nucleus": "⁶⁹Ga", "count": 2, "place_Å": "-4.12 -4.30 -3.59", "from_the_nearest_atom_with_the_most_spin_Å": 3.71, "neighbours": "5 O at 1.87 to 2.16 Å", "spin_on_each_atom": {"HSE06": -0.001, "DD-PBE0": -0.001, "r²SCAN": -0.001, "PBEsol": 0.0}, "isotropic_a_MHz": {"HSE06": -2.93, "DD-PBE0": -2.88, "r²SCAN": -6.74, "PBEsol": -8.83}, "axial_b_MHz": {"HSE06": 0.37, "DD-PBE0": 0.38, "r²SCAN": 0.32, "PBEsol": 0.22}, "principal_values_in_HSE06_MHz": [-3.35, -3.25, -2.18], "axis_of_b_in_HSE06": "0.35 0.76 0.54", "quadrupole_coupling_eQVzz/h_MHz": {"HSE06": 9.29, "DD-PBE0": 9.31, "r²SCAN": 8.54, "PBEsol": 7.56}, "η_in_HSE06": 0.45}, {"nucleus": "⁶⁹Ga", "count": 2, "place_Å": "-2.53 -3.38 -6.08", "from_the_nearest_atom_with_the_most_spin_Å": 4.81, "neighbours": "5 O at 1.87 to 2.17 Å", "spin_on_each_atom": {"HSE06": 0.0, "DD-PBE0": 0.0, "r²SCAN": 0.0, "PBEsol": 0.0}, "isotropic_a_MHz": {"HSE06": -3.05, "DD-PBE0": -2.99, "r²SCAN": -7.75, "PBEsol": -10.7}, "axial_b_MHz": {"HSE06": 0.21, "DD-PBE0": 0.21, "r²SCAN": 0.31, "PBEsol": 0.44}, "principal_values_in_HSE06_MHz": [-3.28, -3.23, -2.63], "axis_of_b_in_HSE06": "-0.02 0.36 0.93", "quadrupole_coupling_eQVzz/h_MHz": {"HSE06": 8.62, "DD-PBE0": 8.63, "r²SCAN": 8.22, "PBEsol": 7.49}, "η_in_HSE06": 0.55}, {"nucleus": "¹¹⁵In", "count": 2, "place_Å": "-2.43 2.30 -0.52", "from_the_nearest_atom_with_the_most_spin_Å": 3.99, "neighbours": "6 O at 2.12 to 2.28 Å", "spin_on_each_atom": {"HSE06": 0.0, "DD-PBE0": 0.0, "r²SCAN": 0.0, "PBEsol": 0.0}, "isotropic_a_MHz": {"HSE06": -2.97, "DD-PBE0": -2.88, "r²SCAN": -8.32, "PBEsol": -13.1}, "axial_b_MHz": {"HSE06": 0.25, "DD-PBE0": 0.25, "r²SCAN": 0.21, "PBEsol": 0.15}, "principal_values_in_HSE06_MHz": [-3.27, -3.18, -2.48], "axis_of_b_in_HSE06": "0.07 0.94 0.34", "quadrupole_coupling_eQVzz/h_MHz": {"HSE06": -137, "DD-PBE0": -137, "r²SCAN": -131, "PBEsol": -135}, "η_in_HSE06": 0.62}, {"nucleus": "⁶⁹Ga", "count": 2, "place_Å": "-0.84 -2.41 2.51", "from_the_nearest_atom_with_the_most_spin_Å": 4.61, "neighbours": "5 O at 1.86 to 2.22 Å", "spin_on_each_atom": {"HSE06": 0.0, "DD-PBE0": 0.0, "r²SCAN": 0.0, "PBEsol": 0.0}, "isotropic_a_MHz": {"HSE06": -2.75, "DD-PBE0": -2.65, "r²SCAN": -7.43, "PBEsol": -10.3}, "axial_b_MHz": {"HSE06": 0.26, "DD-PBE0": 0.26, "r²SCAN": 0.39, "PBEsol": 0.49}, "principal_values_in_HSE06_MHz": [-3.05, -2.96, -2.23], "axis_of_b_in_HSE06": "0.25 -0.07 0.97", "quadrupole_coupling_eQVzz/h_MHz": {"HSE06": -9.98, "DD-PBE0": -10.0, "r²SCAN": -9.75, "PBEsol": -10.6}, "η_in_HSE06": 0.25}, {"nucleus": "¹¹⁵In", "count": 1, "place_Å": "-5.78 -3.35 -0.54", "from_the_nearest_atom_with_the_most_spin_Å": 3.82, "neighbours": "6 O at 2.15 to 2.21 Å", "spin_on_each_atom": {"HSE06": 0.0, "DD-PBE0": 0.0, "r²SCAN": 0.0, "PBEsol": 0.0}, "isotropic_a_MHz": {"HSE06": -2.15, "DD-PBE0": -2.1, "r²SCAN": -1.1, "PBEsol": -0.79}, "axial_b_MHz": {"HSE06": 0.39, "DD-PBE0": 0.39, "r²SCAN": 0.39, "PBEsol": 0.28}, "principal_values_in_HSE06_MHz": [-2.57, -2.5, -1.37], "axis_of_b_in_HSE06": "0.84 0.48 -0.26", "quadrupole_coupling_eQVzz/h_MHz": {"HSE06": 146, "DD-PBE0": 146, "r²SCAN": 138, "PBEsol": 141}, "η_in_HSE06": 0.82}], "agreement_between_methods": {"about": "Each is against HSE06. The overlap is 1 − Σ|s − s′|/Σ(|s| + |s′|) over all atoms, and is 1 where their spins are the same. The counts and the mean are over the shells above that have a principal value of 5 MHz or more in HSE06, and the mean is of the changes' sizes, in the principal value whose axis lies nearest to that of HSE06's largest. DD-PBE0 has nearly HSE06's share of exact exchange in this host, so their agreement is little test.", "DD-PBE0": {"overlap_of_the_atoms'_spins": 1.0, "shells_with_the_same_sign_of_a": "3 of 3", "same_strongest_shell": true, "mean_change_in_the_largest_principal_value_percent": 1}, "r²SCAN": {"overlap_of_the_atoms'_spins": 0.87, "shells_with_the_same_sign_of_a": "3 of 3", "same_strongest_shell": true, "mean_change_in_the_largest_principal_value_percent": 24}, "PBEsol": {"overlap_of_the_atoms'_spins": 0.65, "shells_with_the_same_sign_of_a": "3 of 3", "same_strongest_shell": true, "mean_change_in_the_largest_principal_value_percent": 40}}, "host_crystal": {"space_group": "P2/m", "primitive_cell_Å": ["6.6346 0.0248 0.0275", "-1.6479 2.8543 0.0000", "1.6985 0.9806 8.6074"], "supercell_matrix": [[-2, -3, 1], [0, 3, -1], [-1, -3, -1]], "nearest_image_Å": 13.2}, "run_times": ["a rough start in PBEsol or PBEsol+U, an HSE06 relaxation, and the couplings in HSE06 and then in the three other methods, in VASP (166 atoms): 8,683 s on 32 vCPUs (AMD EPYC)."]}